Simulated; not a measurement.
{"formula": "TiV2Mo2", "space_group": "Cmcm", "property": "orbital make-up of the electronic states", "method": {"name": "r²SCAN, with Löwdin's projections of the states", "program": "our DFT code", "known_error": "In our tests on 61 crystals, our DFT code and VASP agreed within 0.05 eV on a centre and 1 point on a share nine times in ten, but another choice of orbitals often changes a share by 10 to 60% of itself, and typically moves a centre by 0.1 eV, or by 0.3 for an early metal's d and 0.7 for a metal's p."}, "notes": ["Our DFT code projects the states on free atoms' orbitals, made orthogonal by Löwdin's method, and our own script averages over energy, so counts and shares are approximate.", "A shell's centre is the mean energy of the middle 80% of its filled states, over all its element's atoms, and its marks are the means around their 10% and 90% points. Its count includes its share of the bonds, so a formally empty shell has one too.", "Energies are from the Fermi level, and states are counted down to −17 eV. A shell may have gaps between its marks, so its centre is a mean and needn't be a level. Weight in a distant band can pull a mark far out, and the centre too.", "Densities of states are of both spins, and are converged to about 5%, except beside narrow peaks and in dips. Those at the Fermi level are averaged over about 0.1 eV, so beside a steep edge they take in its tail.", "The rest of the states lies in shells that aren't named, such as most elements' outer s, or in no orbital, as between the atoms. Most metals' empty p shells aren't projected on, so their neighbours' counts and shares take in part of that weight."], "caution": "The crystal's structure or ground state is in some doubt; see the notes after the results.", "structure": {"cell": {"a": 4.225, "b": 15.38, "c": 4.533}, "sites": [["Ti", "4c", 0, 0.1474, 0.25], ["V", "4c", 0, 0.3465, 0.25], ["V", "4c", 0, 0.9545, 0.25], ["Mo", "4c", 0, 0.5467, 0.25], ["Mo", "4c", 0, 0.7541, 0.25]], "relaxed_in": "r²SCAN", "starting_structure": "a calculated one from the Alexandria database"}, "values": {"filled_shells": {"Ti 3d": {"electrons_per_atom": 2.9, "centre_eV": -1.59, "lower_mark_eV": -3.4, "upper_mark_eV": -0.3}, "V 3d": {"electrons_per_atom": 3.9, "centre_eV": -1.42, "lower_mark_eV": -3.2, "upper_mark_eV": -0.3}, "Mo 4d": {"electrons_per_atom": 5.4, "centre_eV": -2.02, "lower_mark_eV": -3.6, "upper_mark_eV": -0.5}}, "states_at_the_fermi_level_per_eV_per_atom": 0.99, "mean_states_per_eV_per_atom_in_ranges_from_the_fermi_level": {"−1.5 to 0 eV": 1.44, "−0.3 to 0 eV": 1.26, "0 to 0.3 eV": 0.91, "0 to 1.5 eV": 0.64}, "shares_at_the_fermi_level_percent": {"V 3d": 43, "Mo 4d": 25, "Ti 3d": 17, "the rest": 15}, "states_at_the_fermi_level_per_eV_per_atom_of_its_element": {"Ti 3d": 0.83, "V 3d": 1.07, "Mo 4d": 0.62}}, "ground_state": {"method": "r²SCAN", "program": "our DFT code", "energy_above_hull_meV_per_atom": 45, "magnetic_order": "ferromagnetic", "kind_of_order_is_decided_in_this_method": false}, "notes_on_the_results": {"notes": ["Within 1.5 eV of the Fermi level the density of states, per eV and atom and averaged over about 0.1 eV, is highest (1.68) at −0.40 eV. It stays above half of that from −2.23 to +0.28 eV, which reaches beyond those 1.5 eV. Within 1.5 eV of the Fermi level it is lowest (0.44) at +0.85 eV.", "The remaining notes are on the crystal's structure and ground state.", "The magnetic order is undecided, since the lowest states are too close to rank with confidence. DFT often gives a metal weak moments that the real one lacks, so this one's may not be real."]}, "run_times": {"this_property": ["Our DFT code, r²SCAN single point with density of states (10 atoms, 648 k-points, 3,840-point k-mesh for the density of states, spin-polarised): 1.7 min on 16 vCPUs (AMD EPYC)."]}}